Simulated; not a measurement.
{"formula": "(NH4)2Mn(H2P2O7)2·2H2O", "space_group": "P-1", "property": "magnetocrystalline anisotropy and orbital moments", "method": {"name": "r²SCAN with spin–orbit coupling, in the projected form, by second variation", "program": "dft", "known_error": "On insulators with first-row d³ or high-spin d⁵ ions in our tests, it missed the measured anisotropy by up to 0.35 meV per magnetic atom. On eight of those in the DFT code, second variation missed by up to 0.13 meV, which was half of that crystal's measured value, and gave the wrong sign for one with a tiny anisotropy. r²SCAN has no unique form for spins that can tilt. On 60 random magnets with small cells, in the DFT code but with older PAW data and coarser k-meshes, the spin–orbit part in its multicollinear form, which we trust less, differed from the projected form's by a median of 21%, and had the other sign for 6. In the projected form, second variation came within 10% of self-consistent runs for 56 of the 58 of those that had both."}, "notes": ["These values belong to the calculated collinear order, which may well not be the real one, and another order would have others.", "The anisotropy is for 0 K, and includes the dipolar energy.", "The remaining notes are on the crystal's structure and ground state.", "In our tests on oxides of divalent Mn or Ni, the gap in r²SCAN with a U was mostly too narrow, by up to 1.8 eV.", "r²SCAN+U+rVV10 can choose the wrong magnetic order, or give one to a crystal that really has none."], "caution": "Some of these results are doubtful; see the notes after them.", "values": {"anisotropy_constant_MJ_per_m3": 0.0042, "anisotropy_energy_meV_per_magnetic_atom": 0.0096, "easy_axis": "[−0.17 1 1]", "hard_axis": "[1 0.78 −0.92]", "direction_is_clear_of_the_known_error": false, "spin_magnetisation_T": 0.16}, "structure": {"cell": {"a": 6.946, "b": 7.309, "c": 7.82, "alpha": 78.63, "beta": 69.38, "gamma": 87.04}, "sites": [["N", "2i", 0.4175, 0.7835, 0.1973], ["H", "2i", 0.1099, 0.2162, 0.6482], ["H", "2i", 0.1233, 0.3464, 0.785], ["H", "2i", 0.2487, 0.4723, 0.035], ["H", "2i", 0.3229, 0.8933, 0.1794], ["H", "2i", 0.3521, 0.6617, 0.1949], ["H", "2i", 0.4373, 0.7727, 0.3236], ["H", "2i", 0.4119, 0.2203, 0.4365], ["H", "2i", 0.4421, 0.1931, 0.9083], ["Mn", "1a", 0, 0, 0], ["P", "2i", 0.153, 0.2346, 0.267], ["P", "2i", 0.267, 0.7096, 0.7359], ["O", "2i", 0.0498, 0.2398, 0.7754], ["O", "2i", 0.0893, 0.7355, 0.645], ["O", "2i", 0.1936, 0.1127, 0.1229], ["O", "2i", 0.2187, 0.1599, 0.4301], ["O", "2i", 0.2439, 0.5123, 0.8459], ["O", "2i", 0.2553, 0.4312, 0.1678], ["O", "2i", 0.2631, 0.8608, 0.8413], ["O", "2i", 0.4579, 0.7302, 0.5517]], "relaxed_in": "r²SCAN+U+rVV10 (U = 1.7 eV on Mn)", "starting_structure": "a measured one from the Crystallography Open Database"}, "ground_state": {"method": "r²SCAN+U+rVV10", "program": "dft", "energy_above_hull_meV_per_atom": 5, "magnetic_order": "ferromagnetic", "kind_of_order_is_decided_in_this_method": false}, "notes_on_the_results": {"notes": ["Spin–orbit coupling is added to the collinear state by second variation. In r²SCAN the spin moments within atomic spheres are Mn 4.25 μB. This calculation leaves out the U, so its moments and gap differ from the ground state's. Without spin–orbit coupling, and on a rough k-mesh, the gap is about 3.5 eV.", "The easiest direction comes out as [−0.17 1 1]. Spins along [1 −0.63 0.39] cost 0.0096 meV per magnetic atom more, and along [1 0.78 −0.92], the hardest, 0.0163. The barrier between the first two is K = 0.0042 MJ/m³. K is less than semilocal functionals usually miss by in an insulator, so which direction is easier isn't settled.", "In meV per magnetic atom, the energy along [1 −0.63 0.39] less that along [−0.17 1 1] is made of +0.0121 from spin–orbit coupling in second variation and −0.0025 from the dipolar fields between the atoms (without a sample's shape). Half the change in each element's spin–orbit energy is N +0.0000, H +0.0000, Mn +0.0037, P +0.0039, O +0.0042. That splits what two elements cause together equally between them, and would add up to the first part if second order were exact.", "Orbital moments projected on orthogonalised (Löwdin) atomic orbitals are all under 0.002 μB.", "The anisotropy field 2|K|/M would be 0.066 T and the hardness 0.45, but no field, magnetic hardness or energy product is given as a value, since K's sign isn't settled.", "The dipolar part is summed over the spin density of the run without spin–orbit coupling. It leaves out each atom's field on itself, taking an atom to be all the points that lie nearest to it. With touching spheres as the atoms, it would be −0.0005 meV per magnetic atom, in place of −0.0025.", "In its projected form, r²SCAN sees the spin density only along the direction that is being tested, so a tilt of the spins away from that direction has no exchange field.", "The finest k-mesh has 288 points, with a smearing of 0.05 eV. The directions are compared by their free energies at that smearing. The PAW data and the cutoff, of 594 eV, are the defaults of the DFT code.", "The remaining notes are on the crystal's structure and ground state.", "Its volume ends 5% smaller than in the measured structure from which it began. The calculation leaves out thermal and zero-point expansion.", "The magnetic order is undecided, since the lowest states are too close to rank with confidence.", "The gap depends on the order: in r²SCAN+U+rVV10 and on the same k-points, another state, with opposed spins and no net moment, has a gap that is 0.08 eV wider."]}, "run_times": {"this_property": ["r²SCAN single point (39 atoms, 36 k-points, spin-polarised): 46 s on 4 vCPUs (Intel Xeon).", "NumPy and SciPy, dipolar sum over the spin density: 50 s on 4 vCPUs (Intel Xeon).", "r²SCAN single point with force-theorem magnetic anisotropy, continued from the converged state (39 atoms, 36 k-points, 288-point k-mesh for the non-self-consistent bands, spin-polarised): 7.2 min on 4 vCPUs (Intel Xeon).", "Together these used 35 vCPU-minutes."]}}